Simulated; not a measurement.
{"formula": "LaNiAl", "space_group": "Pnma", "property": "optical response and colour of a metal", "method": {"name": "r²SCAN", "program": "dft", "known_error": "In our tests on 21 metals, its reflectance near 633 nm missed the measured one by 4 percentage points in the median, but by 19 to 28 in copper, TiN and AuAl₂, and in an earlier test by 38 in VN."}, "notes": ["The spectrum is that of independent particles, without local fields or spin–orbit coupling. The free electrons' damping isn't calculated, but taken as 0.1 eV. The transitions between bands are smeared by 0.1 eV, and their lifetimes, which would smooth peaks and dips, are left out.", "A reflectance is a flat surface's at normal incidence, and the colour is that of its mirror reflection in daylight. They and ε are means over polarisations. The film is free-standing and has that mean ε, and the sunlight is AM1.5G. The sphere is far smaller than the wavelength, and a value for a range is a mean over photon energy. The dip is the lowest clear local minimum from 390 to 750 nm, and its place is only rough.", "r²SCAN misplaces the f levels of La, so the transitions from or to them are unreliable.", "The lowest plasmon is taken as the first energy at which ε₁ rises through zero with an ε₂ under 2, or under 5 if that zero is sharp. The strongest peak of energy loss can lie far higher. Over 8 eV ε₁ often grazes zero, so the plasmon can be many eV wide, and another zero could have counted. Its energy hasn't been tested against measurement."], "caution": "The crystal's structure or ground state is in some doubt; see the notes after the results.", "values": {"unscreened_plasma_energy_of_free_electrons_eV": 2.2, "least_unscreened_plasma_energy_over_polarisations_eV": 1.67, "polarisation_of_plasmon_and_onset": "along b", "lowest_plasmon_eV": 13.21, "interband_onset_eV": null, "reflectance_percent": {"450 nm": 56, "550 nm": 52, "633 nm": 55, "650 nm": 56}, "permittivity_at_633_nm": {"ε1": -0.75, "ε2": 21}, "dip_in_reflectance": {"wavelength_nm": 560, "reflectance_percent": 52}, "interband_ε2": {"0.5 eV": 52, "0.75 eV": 51, "1 eV": 38, "1.25 eV": 40, "1.5 eV": 35, "2 eV": 21, "3 eV": 17, "5 eV": 7.2}, "plasmonic_quality_−ε1/ε2_at_633_nm": 0.04, "colour_CIELAB": {"L*": 78, "a*": 2, "b*": -2, "C*": 3}, "sunlight_absorbed_by_an_opaque_piece_percent": 41, "daylight_through_a_10_nm_film_percent": 21, "width_of_hyperbolic_range_eV": 0.0, "absorption_of_a_small_sphere_in_water_um2_per_um3": {"400 to 700 nm": 13, "700 to 1350 nm": 4.2}, "mean_interband_ε2_from_800_to_2500_nm": 43}, "structure": {"cell": {"a": 7.075, "b": 4.442, "c": 7.604}, "sites": [["La", "4c", 0.0578, 0.25, 0.1618], ["Ni", "4c", 0.2855, 0.25, 0.873], ["Al", "4c", 0.1242, 0.25, 0.5623]], "relaxed_in": "r²SCAN", "starting_structure": "a guess, made by putting other elements into another crystal's structure, and relaxing or resizing it with learned potentials"}, "ground_state": {"method": "r²SCAN", "program": "dft", "energy_above_hull_meV_per_atom": 29, "magnetic_order": "none"}, "notes_on_the_results": {"notes": ["The free electrons' plasma energy is 2.20 eV (2.2 along a, 2.6 along b and 1.7 along c). The plasmon is given for light polarised along b, where the crystal conducts best. That polarisation's ε₁ first rises through zero at 0.60 eV, but with an ε₂ of 59 that is too damped to count as a plasmon. The lowest zero that is sharp, or has little loss, is the plasmon at 13.21 eV.", "For light polarised along b, the ε₂ of the transitions between bands is already over 1 at 0.3 eV, the lowest energy that is looked at, so no onset is given. A clear window, in which it stays under 1 just above the plasmon, is looked for only where the plasmon lies under 5 eV.", "At 633 nm, depending on the polarisation, it reflects 55% along a, 54% along b and 58% along c, a contrast of 4 points.", "The absorption of a small sphere of it in water has no strong, clear peak between 0.5 and 5 eV, but rises to 71 μm² per μm³ by 5 eV. The sphere's plasmon needs ε₁ near −3.5 and a small ε₂.", "From 1.17 eV to 1.55 eV, ε₁ is negative for one polarisation and positive for another, and that is the widest of several such stretches. But to count as hyperbolic it has to be larger in size than ε₂ in both, and no such range is 0.05 eV wide. Within that stretch it comes nearest at 1.47 eV, where ε is −3.1 + 33i along a, −0.87 + 30i along b and 4.2 + 47i along c.", "The remaining notes are on the crystal's structure and ground state.", "The crystal lies 29 meV per atom above another structure of this formula, one from OQMD in space group C2/m."]}, "run_times": {"this_property": ["r²SCAN single point with independent-particle optics (12 atoms, 240 k-points, 120-point k-mesh for the optics, 202 bands, k·p interpolation between the k-points): 2.8 min on 4 vCPUs (Intel Xeon)."]}}